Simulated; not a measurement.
{"formula": "AgMg5O6", "space_group": "C2/m", "property": "magnetic ordering temperature, exchange couplings and magnons", "method": {"name": "r²SCAN fit to collinear orders' energies, with a classical Monte Carlo", "program": "The DFT code and UppASD 6.0.2", "known_error": "Our tests had too few crystals with such spins to give its error."}, "notes": ["These values belong to the calculated collinear order, which may well not be the real one, and another order would have others.", "The couplings are from the energies of collinear orders, with the relaxed crystal held. 10 runs were made, in cells of up to 24 atoms. The k-meshes have 90 to 108 points.", "The model leaves out anisotropy, which can hold a collinear order against a small gain.", "The Curie–Weiss temperature is much rougher than an ordering temperature, and can have the wrong sign where couplings compete.", "A coupling's neighbours are the number of such pairs that an atom of its first site has, on average.", "With the same couplings, quantum spins S would have mean-field and Curie–Weiss temperatures (S + 1)/S times as large as these classical ones.", "The remaining notes are on the crystal's structure and ground state.", "r²SCAN can choose the wrong magnetic order, or give one to a crystal that really has none."], "caution": "Some of these results are doubtful; see the notes after them.", "values": {"neel_temperature_K": null, "mean_field_temperature_K": null, "curie_weiss_temperature_K": -60, "model_keeps_the_order": false, "magnon_bandwidth_meV": null, "mean_spins_with_what_they_induce_μB": {"Ag": 1.0}, "chief_couplings": [{"pair": "Ag–Ag", "distance_Å": 5.23, "neighbours": 4, "spins": "parallel", "J_meV": 0.34}, {"pair": "Ag–Ag", "distance_Å": 5.36, "neighbours": 2, "spins": "parallel", "J_meV": -0.51}, {"pair": "Ag–Ag", "distance_Å": 5.36, "neighbours": 2, "spins": "opposed", "J_meV": -0.07}, {"pair": "Ag–Ag", "distance_Å": 5.95, "neighbours": 2, "spins": "opposed", "J_meV": -7.47}, {"pair": "Ag–Ag", "distance_Å": 6.71, "neighbours": 4, "spins": "opposed", "J_meV": -0.22}]}, "structure": {"cell": {"a": 5.367, "b": 8.988, "c": 5.362, "beta": 112.58}, "sites": [["Ag", "2a", 0, 0, 0], ["Mg", "2d", 0, 0.5, 0.5], ["Mg", "4g", 0, 0.3361, 0], ["Mg", "4h", 0, 0.162, 0.5], ["O", "4i", 0.2742, 0, 0.7247], ["O", "8j", 0.2441, 0.3245, 0.7467]], "relaxed_in": "r²SCAN", "starting_structure": "a calculated one from the Alexandria database"}, "ground_state": {"method": "r²SCAN", "program": "dft", "energy_above_hull_meV_per_atom": 86, "magnetic_order": "antiferromagnetic"}, "notes_on_the_results": {"notes": ["They are fitted to E = −Σ J e·e over pairs of unit vectors, so a positive J favours parallel spins. There are 5 couplings, out to 6.7 Å, which take in those of longer bonds. They have as many terms as there are energies, so nothing tests the fit. Divalent silver is like divalent copper, for which KCuF₃ came out over four times too warm, and it has hardly been tested here.", "All of one atom's couplings add up to: Ag +16.3 meV. In such a sum each counts as positive where it favours this order. In the model, parallel spins lie 16 meV per spin above this order, with the structure held.", "Cooled in UppASD, the model ends in a spiral or canted state, 0.12 meV per spin below this order. That gain is 1.4% of the cooled state's energy. In that state the Ag–Ag pairs at 5.23 Å that are parallel in this order have a mean cosine of +0.62, and the Ag–Ag pairs at 5.36 Å that are parallel in this order have a mean cosine of −0.22.", "In a classical Monte Carlo (UppASD) the cooled state orders at 21 K, against 64 K in mean field. Since that state isn't the collinear order that was calculated, neither of its temperatures is given as a value.", "The remaining notes are on the crystal's structure and ground state.", "Without a U, the gap in r²SCAN of a compound with moments on an open d shell can be several times too narrow."]}, "run_times": {"this_property": ["r²SCAN single point, 10 runs (24 atoms, spin-polarised): from 9 s to 14 s (both of those: 90 k-points) on 16 vCPUs (AMD EPYC), summing to 1.9 min.", "UppASD, classical Heisenberg Monte Carlo temperature scan with the model's ground state (2 spins and 14 couplings per cell, supercells of some thousands of spins): 96 s on 16 vCPUs (AMD EPYC).", "Together these used 56 vCPU-minutes."]}}